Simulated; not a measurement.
{"formula": "HfCr2Al4", "space_group": "I4/mmm", "property": "magnetic ordering temperature, exchange couplings and magnons", "method": {"name": "r²SCAN linear response, with a classical Monte Carlo", "program": "The DFT code and UppASD 6.0.2"}, "notes": ["The spins are turned slightly, with all the electrons free to relax, and the energy is mapped on E = −Σ J e·e over pairs of unit vectors, so a positive J favours parallel spins.", "The response is on a k-mesh of 432 points, with 152 empty bands and a smearing of 0.1 eV.", "The model leaves out anisotropy, which can hold a collinear order against a small gain.", "The Curie–Weiss temperature is much rougher than an ordering temperature, and can have the wrong sign where couplings compete.", "A coupling's neighbours are the number of such pairs that an atom of its first site has, on average.", "The values leave out spin–orbit coupling.", "The remaining notes are on the crystal's structure and ground state.", "r²SCAN puts the magnetic metals Cr, Fe and Co too low in energy beside many of their compounds, so one that has been made can seem unstable, most of all where that element is among its competing phases.", "r²SCAN can give a metal moments that are too large, or that the real one lacks, and can choose the wrong order."], "caution": "Some of these results are doubtful; see the notes after them.", "values": {"neel_temperature_K": null, "mean_field_temperature_K": null, "curie_weiss_temperature_K": -1870, "model_keeps_the_order": false, "magnon_bandwidth_meV": null, "mean_spins_with_what_they_induce_μB": {"Cr": 2.67}, "chief_couplings": [{"pair": "Cr–Cr", "distance_Å": 2.54, "neighbours": 2, "spins": "opposed", "J_meV": -194.8}, {"pair": "Cr–Cr", "distance_Å": 4.65, "neighbours": 4, "spins": "parallel", "J_meV": -2.6}, {"pair": "Cr–Cr", "distance_Å": 5.07, "neighbours": 2, "spins": "parallel", "J_meV": 8.2}, {"pair": "Cr–Cr", "distance_Å": 6.88, "neighbours": 8, "spins": "parallel", "J_meV": -2.5}, {"pair": "Cr–Cr", "distance_Å": 7.05, "neighbours": 4, "spins": "opposed", "J_meV": -17.6}, {"pair": "Cr–Cr", "distance_Å": 7.05, "neighbours": 4, "spins": "opposed", "J_meV": -7.2}, {"pair": "Cr–Cr", "distance_Å": 8.3, "neighbours": 8, "spins": "parallel", "J_meV": 2.7}]}, "structure": {"cell": {"a": 6.573, "c": 5.075}, "sites": [["Hf", "2a", 0, 0, 0], ["Cr", "4d", 0, 0.5, 0.25], ["Al", "8h", 0.3047, 0.3047, 0]], "relaxed_in": "r²SCAN", "starting_structure": "a calculated one from the Alexandria database"}, "ground_state": {"method": "r²SCAN", "program": "dft", "energy_above_hull_meV_per_atom": 81, "magnetic_order": "antiferromagnetic"}, "notes_on_the_results": {"notes": ["In this calculation it is a metal.", "All of one atom's couplings add up to: Cr +505 meV. In such a sum each counts as positive where it favours this order. The model fades them out between 7 and 14 Å, and each sum is of the faded ones, though the chief couplings are given whole. In the model, parallel spins lie 494 meV per spin above this order, with the structure held.", "Cooled in UppASD, the model ends in another collinear order, 23 meV per spin below this order. That gain is 8.3% of the cooled state's energy. In that state the Cr–Cr pairs at 4.65 Å that are parallel in this order have a mean cosine of −1.00, and the Cr–Cr pairs at 6.88 Å that are parallel in this order have a mean cosine of −1.00.", "In a classical Monte Carlo (UppASD) the cooled state orders at 1360 K, against 2130 K in mean field. Since that state isn't the collinear order that was calculated, neither of its temperatures is given as a value."]}, "run_times": {"this_property": ["r²SCAN single point (14 atoms, 72 k-points, spin-polarised, light settings): 15 s on 4 vCPUs (Intel Xeon).", "r²SCAN single point with exchange couplings (14 atoms, 432 k-points, spin-polarised): 31 min on 16 vCPUs (Intel Xeon).", "UppASD, classical Heisenberg Monte Carlo temperature scan with the model's ground state (4 spins and 396 couplings per cell, supercells of some thousands of spins): 41 s on 16 vCPUs (AMD EPYC).", "Together these used 8.5 vCPU-hours."]}}